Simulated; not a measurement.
{"series": "Loss of Cl from MHCl3 as a radical, in the gas", "what_changes": "the central atom, M", "about": "These values are gathered from the members' own records, and the series may have further members that aren't given here. A pair of members is compared in the methods that have both. The methods disagree on it if two put it in opposite orders, each by more than any stated margin, and it's otherwise too close to tell if one is within that margin. Signs are counted likewise. A percentage is null where the mean size is within the margin. Agreement between methods doesn't show that they're right.", "quantities": [{"quantity": "the reaction's enthalpy at 298 K, in kJ/mol", "methods_and_checks": [{"for": ["TiHCl3", "ZrHCl3", "HfHCl3"], "about": "Single points, in Gaussian bases, on PBE0-D3(BJ) structures, with shared vibrational and spin–orbit terms. CCSD(T) is in a triple-zeta basis, with MP2's correction to quadruple zeta. A member may never have been made. The check that follows covers only the members that are marked as within it. On 30 measured transition metals' bond enthalpies (nearly all to F, Cl or methyl, and none of them to Zr or Hf), ωB97M-V is off by a mean of 18 kJ/mol (4.8%), and passes the marks that were set beforehand."}, {"for": ["CHCl3", "SiHCl3", "SnHCl3"], "about": "Single points, in Gaussian bases, on PBE0-D3(BJ) structures, with shared vibrational and spin–orbit terms. CCSD(T) is in a triple-zeta basis, with MP2's correction to quadruple zeta. A member may never have been made. The check that follows covers only the members that are marked as within it. On 36 measured main-group bond enthalpies (nearly all to H, halogens or alkyls, and none of them to Ga or In), ωB97M-V is off by a mean of 10 kJ/mol (3.1%), and passes the marks that were set beforehand."}], "members": [{"member": "TiHCl3", "note": "It's within the check.", "ωB97M-V": 389.7, "PBE0-D3(BJ)": 402.4, "r²SCAN-D4": 435.0, "ωB97M(2)": 409.7, "CCSD(T)": 409.9}, {"member": "ZrHCl3", "ωB97M-V": 494.4, "PBE0-D3(BJ)": 493.1, "r²SCAN-D4": 501.0, "ωB97M(2)": 494.0, "CCSD(T)": 492.1}, {"member": "HfHCl3", "ωB97M-V": 523.0, "PBE0-D3(BJ)": 518.4, "r²SCAN-D4": 525.0, "ωB97M(2)": 523.6, "CCSD(T)": 522.3}, {"member": "CHCl3", "note": "It's within the check.", "ωB97M-V": 311.2, "PBE0-D3(BJ)": 300.5, "r²SCAN-D4": 291.9, "ωB97M(2)": 310.5, "CCSD(T)": 305.0}, {"member": "SiHCl3", "note": "It's within the check.", "ωB97M-V": 467.1, "PBE0-D3(BJ)": 449.8, "r²SCAN-D4": 448.8, "ωB97M(2)": 463.4, "CCSD(T)": 457.2}, {"member": "SnHCl3", "note": "It's within the check.", "ωB97M-V": 366.5, "PBE0-D3(BJ)": 360.1, "r²SCAN-D4": 358.3, "ωB97M(2)": 368.9, "CCSD(T)": 363.0}], "agreement": {"margin": 4.0, "all methods": {"on_each_member's_sign": {"agree": 6, "disagree": 0}, "on_each_pair's_order": {"agree": 15, "disagree": 0}}, "PBE0-D3(BJ) against ωB97M-V": {"on_each_member's_sign": {"agree": 6, "disagree": 0}, "on_each_pair's_order": {"agree": 15, "disagree": 0}, "mean_difference": -4.6, "mean_absolute_difference_as_percent_of_the_mean_size": 2.1, "mean_absolute_difference_in_changes_between_members_as_percent_of_their_mean_size": 11.8}, "r²SCAN-D4 against ωB97M-V": {"on_each_member's_sign": {"agree": 6, "disagree": 0}, "on_each_pair's_order": {"agree": 15, "disagree": 0}, "mean_difference": 1.35, "mean_absolute_difference_as_percent_of_the_mean_size": 3.9, "mean_absolute_difference_in_changes_between_members_as_percent_of_their_mean_size": 26.8}, "ωB97M(2) against ωB97M-V": {"on_each_member's_sign": {"agree": 6, "disagree": 0}, "on_each_pair's_order": {"agree": 15, "disagree": 0}, "mean_difference": 3.03, "mean_absolute_difference_as_percent_of_the_mean_size": 1.1, "mean_absolute_difference_in_changes_between_members_as_percent_of_their_mean_size": 8.5}, "CCSD(T) against ωB97M-V": {"on_each_member's_sign": {"agree": 6, "disagree": 0}, "on_each_pair's_order": {"agree": 15, "disagree": 0}, "mean_difference": -0.4, "mean_absolute_difference_as_percent_of_the_mean_size": 1.7, "mean_absolute_difference_in_changes_between_members_as_percent_of_their_mean_size": 11.1}}}, {"quantity": "the length of the bond that breaks, in Å", "methods_and_checks": ["Relaxed in PBE0-D3(BJ), in the DFT code. On 33 measured gas-phase bond lengths, PBE0-D3(BJ) is off by a mean of 0.009 Å (0.5%), and passes the marks that were set beforehand."], "members": [{"member": "TiHCl3", "PBE0-D3(BJ)": 2.163}, {"member": "ZrHCl3", "PBE0-D3(BJ)": 2.316}, {"member": "HfHCl3", "PBE0-D3(BJ)": 2.302}, {"member": "CHCl3", "PBE0-D3(BJ)": 1.759}, {"member": "SiHCl3", "PBE0-D3(BJ)": 2.03}, {"member": "SnHCl3", "PBE0-D3(BJ)": 2.302}]}]}